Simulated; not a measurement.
{"formula": "C8H8ClIO", "space_group": "P2_1/c", "property": "electric field gradients and quadrupole couplings", "method": {"name": "r²SCAN+rVV10", "program": "dft", "known_error": "In our tests on 74 crystals, 83 quadrupole couplings of various elements lay typically 10% from the measured ones, and within 25% four times in five, though small ones can be far off."}, "notes": ["The gradients are for atoms at rest. Vzz is the tensor's principal value of largest size. A coupling is the size of eQVzz/h, for the isotope's tabulated quadrupole moment Q (Stone, IAEA, INDC(NDS)-0833, 2021). A site's number counts its element's sites in the structure's order.", "Spin–orbit coupling is left out, which can move the gradients at and beside I. In our tests it moved some heavy elements' by next to nothing, and Bi's in Bi₂Se₃ by over half.", "Our tests had no ²H. Where water or a CH₃, NH₃ or NH₄ group turns, a measured coupling is an average, and can be far smaller.", "The remaining notes are on the crystal's structure and ground state.", "In a crystal of molecules, the gap in r²SCAN+rVV10 was typically 35 to 45% narrower than by G₀W₀ in our tests."], "caution": "Some of these results are doubtful; see the notes after them.", "values": {"sites": {"C1": {"Vzz_1e21_V_per_m2": 3.93, "asymmetry": 0.18}, "C2": {"Vzz_1e21_V_per_m2": 3.41, "asymmetry": 0.44}, "C3": {"Vzz_1e21_V_per_m2": 2.46, "asymmetry": 0.51}, "C4": {"Vzz_1e21_V_per_m2": 3.03, "asymmetry": 0.11}, "C5": {"Vzz_1e21_V_per_m2": 2.75, "asymmetry": 0.07}, "C6": {"Vzz_1e21_V_per_m2": 2.66, "asymmetry": 0.22}, "C7": {"Vzz_1e21_V_per_m2": 2.53, "asymmetry": 0.22}, "C8": {"Vzz_1e21_V_per_m2": -3.6, "asymmetry": 0.7}, "H1": {"Vzz_1e21_V_per_m2": 2.74, "asymmetry": 0.03, "isotope": "2H", "quadrupole_coupling_size_MHz": 0.189, "highest_NQR_line_MHz": 0.143}, "H2": {"Vzz_1e21_V_per_m2": 3.23, "asymmetry": 0.2, "isotope": "2H", "quadrupole_coupling_size_MHz": 0.223, "highest_NQR_line_MHz": 0.179}, "H3": {"Vzz_1e21_V_per_m2": 2.77, "asymmetry": 0.05, "isotope": "2H", "quadrupole_coupling_size_MHz": 0.191, "highest_NQR_line_MHz": 0.146}, "H4": {"Vzz_1e21_V_per_m2": 2.62, "asymmetry": 0.07, "isotope": "2H", "quadrupole_coupling_size_MHz": 0.181, "highest_NQR_line_MHz": 0.139}, "H5": {"Vzz_1e21_V_per_m2": 2.87, "asymmetry": 0.06, "isotope": "2H", "quadrupole_coupling_size_MHz": 0.198, "highest_NQR_line_MHz": 0.152}, "H6": {"Vzz_1e21_V_per_m2": 2.85, "asymmetry": 0.07, "isotope": "2H", "quadrupole_coupling_size_MHz": 0.197, "highest_NQR_line_MHz": 0.151}, "H7": {"Vzz_1e21_V_per_m2": 2.86, "asymmetry": 0.06, "isotope": "2H", "quadrupole_coupling_size_MHz": 0.198, "highest_NQR_line_MHz": 0.152}, "H8": {"Vzz_1e21_V_per_m2": 2.86, "asymmetry": 0.06, "isotope": "2H", "quadrupole_coupling_size_MHz": 0.197, "highest_NQR_line_MHz": 0.151}, "O": {"Vzz_1e21_V_per_m2": -16.8, "asymmetry": 0.9, "isotope": "17O", "quadrupole_coupling_size_MHz": 10.4, "highest_NQR_line_MHz": 2.8}, "I": {"Vzz_1e21_V_per_m2": 102, "asymmetry": 0.03, "isotope": "127I", "quadrupole_coupling_size_MHz": 1704, "highest_NQR_line_MHz": 511}, "Cl": {"Vzz_1e21_V_per_m2": 34.3, "asymmetry": 0.12, "Vzz_axis": "towards a neighbouring C", "isotope": "35Cl", "quadrupole_coupling_size_MHz": 67.7, "highest_NQR_line_MHz": 33.9}}}, "structure": {"cell": {"a": 12.848, "b": 4.416, "c": 18.205, "beta": 123.79}, "sites": [["C", "4e", 0.016, 0.1688, 0.1108], ["C", "4e", 0.1033, 0.1332, 0.6904], ["C", "4e", 0.2222, 0.1851, 0.25], ["C", "4e", 0.2583, 0.0952, 0.3342], ["C", "4e", 0.2951, 0.0976, 0.2186], ["C", "4e", 0.3639, 0.5838, 0.8862], ["C", "4e", 0.4007, 0.5809, 0.7695], ["C", "4e", 0.4336, 0.6708, 0.8529], ["H", "4e", 0.0171, 0.0259, 0.871], ["H", "4e", 0.0084, 0.2126, 0.7443], ["H", "4e", 0.06, 0.0933, 0.0774], ["H", "4e", 0.1269, 0.5722, 0.169], ["H", "4e", 0.2045, 0.1653, 0.3605], ["H", "4e", 0.27, 0.1676, 0.1535], ["H", "4e", 0.3912, 0.6548, 0.9515], ["H", "4e", 0.4565, 0.6492, 0.7445], ["O", "4e", 0.0455, 0.037, 0.7338], ["I", "4e", 0.1532, 0.6015, 0.9899], ["Cl", "4e", 0.4335, 0.1065, 0.0829]], "relaxed_in": "r²SCAN+rVV10", "starting_structure": "a measured one from the Crystallography Open Database"}, "ground_state": {"method": "r²SCAN+rVV10", "program": "dft", "energy_above_hull_meV_per_atom": 186, "magnetic_order": "none"}, "notes_on_the_results": {"notes": ["Among the atoms of Cl, Vzz lies along 2 different directions.", "By Löwdin's projections, Cl's p orbital along the axis of Vzz holds 1.28 electrons, and the two across it 1.94 each on average. These counts move charge from anions to cations, so they compare only between sites with like neighbours, and to about 0.03 electron. In our tests such counts followed large changes of a gradient, but not always those of about 10%.", "Where the asymmetry is near 1, Vzz's sign and axis say little."]}, "run_times": {"this_property": ["r²SCAN+rVV10 single point with electric field gradients (76 atoms, 56 k-points): 32 s on 16 vCPUs (AMD EPYC).", "r²SCAN+rVV10 single point (76 atoms, 56 k-points): 50 s on 16 vCPUs (Intel Xeon).", "Together these used 22 vCPU-minutes."]}}